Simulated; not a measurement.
{"formula": "Cs3Rb2KF6", "space_group": "C2/m", "property": "electric field gradients and quadrupole couplings", "method": {"name": "r²SCAN", "program": "dft", "known_error": "In our tests on 74 crystals, 83 quadrupole couplings of various elements lay typically 10% from the measured ones, and within 25% four times in five, though small ones can be far off."}, "notes": ["The gradients are for atoms at rest. Vzz is the tensor's principal value of largest size. A coupling is the size of eQVzz/h, for the isotope's tabulated quadrupole moment Q (Stone, IAEA, INDC(NDS)-0833, 2021). A site's number counts its element's sites in the structure's order.", "The remaining notes are on the crystal's structure and ground state.", "The gap of a halide in r²SCAN is typically 25 to 35% too narrow, by our tests."], "structure": {"cell": {"a": 7.062, "b": 12.229, "c": 7.083, "beta": 109.41}, "sites": [["Cs", "2a", 0, 0, 0], ["Cs", "4g", 0, 0.3324, 0], ["Rb", "4h", 0, 0.1665, 0.5], ["K", "2d", 0, 0.5, 0.5], ["F", "4i", 0.2533, 0, 0.7294], ["F", "8j", 0.2374, 0.3385, 0.7277]], "relaxed_in": "r²SCAN", "starting_structure": "a calculated one from the Alexandria database"}, "values": {"sites": {"Cs1": {"Vzz_1e21_V_per_m2": -6.55, "asymmetry": 0.07, "isotope": "133Cs", "quadrupole_coupling_size_MHz": 0.543, "highest_NQR_line_MHz": 0.116}, "Cs2": {"Vzz_1e21_V_per_m2": -5.61, "asymmetry": 0.12, "isotope": "133Cs", "quadrupole_coupling_size_MHz": 0.465, "highest_NQR_line_MHz": 0.1}, "Rb": {"Vzz_1e21_V_per_m2": 3.24, "asymmetry": 0.03, "isotope": "87Rb", "quadrupole_coupling_size_MHz": 10.4, "highest_NQR_line_MHz": 5.23}, "K": {"Vzz_1e21_V_per_m2": 0.76, "asymmetry": 0.13, "Vzz_axis": "at 57° to its shortest bond (to F)", "isotope": "39K", "quadrupole_coupling_size_MHz": 1.1, "highest_NQR_line_MHz": 0.552}, "F1": {"Vzz_1e21_V_per_m2": 0.39, "asymmetry": 0.17}, "F2": {"Vzz_1e21_V_per_m2": 0.39, "asymmetry": 0.1}}}, "ground_state": {"method": "r²SCAN", "program": "dft", "energy_above_hull_meV_per_atom": 13, "magnetic_order": "none"}, "run_times": {"this_property": ["r²SCAN single point with electric field gradients (12 atoms, 135 k-points): 22 s on 4 vCPUs (Intel Xeon)."]}}